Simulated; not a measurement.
{"formula": "Mg2C", "space_group": "Fm-3m", "property": "lattice thermal conductivity", "of": {"temperature_K": 300}, "method": {"name": "the phonons' Boltzmann equation with three-phonon, four-phonon and isotope scattering, and wave-like tunnelling between branches, on forces from r²SCAN", "program": "The DFT code, phono3py 4.13 and FourPhonon 1.3, with our own scripts for the force constants", "known_error": "In our test of r²SCAN near 300 K on 44 crystals that are bonded in three dimensions, it lay typically 13% above single crystals' measured values and 50% above polycrystals', and one in ten was off by a factor of 2."}, "notes": ["The conductivity is a mean over directions, for the perfect lattice as it is at 0 K, whether or not that survives to this temperature.", "The force constants were fitted to the forces in 70 randomly displaced supercells, with Born charges found by perturbation theory with r²SCAN.", "The strongest bonds set the cubic forces' share, which says little of a loosely held atom.", "The carriers' medians are weighted by the heat that each mode carries, and that of the free path needn't be the product of the other two. These medians follow whichever modes still carry the heat, so more scattering can raise them.", "Branches are counted from the lowest at each wavevector.", "The phonons' mesh has 4,913 wavevectors, and a listed mode's share of the heat is that of all its equivalent wavevectors together. The modes nearest Γ also stand for the longer waves that the mesh misses, so their shares, and those of the lowest frequencies, depend on the mesh.", "Tunnelling between branches is in the conductivity, and is left out of the shares of the heat and of the medians. Tunnelling isn't calculated again for any figure in grains, with one isotope or without four-phonon scattering.", "The grains' walls are taken to scatter every phonon.", "Wavevectors q are in the reciprocal axes of the conventional cell.", "The remaining notes are on the crystal's structure and ground state.", "The gap in r²SCAN is typically 20 to 30% too narrow, by our tests."], "values": {"conductivity_W_per_m_K": 31, "isotopically_pure_conductivity_W_per_m_K": 33, "conductivity_in_100_nm_grains_W_per_m_K": 22, "lattice_thermal_diffusivity_mm2_per_s": 12, "isochoric_heat_capacity_MJ_per_m3_K": 2.46, "heat_carriers": {"median_free_path_nm": 21, "median_speed_km_per_s": 6.8, "median_lifetime_ps": 3.3, "percent_of_heat_capacity_that_carries_half_the_heat": 3.8}, "frequency_below_which_heat_is_carried_cm-1": {"50%": 165, "90%": 326}, "percent_of_heat_by_frequency_cm-1": {"0 to 50": 5, "50 to 100": 14, "100 to 150": 19, "150 to 200": 29, "200 to 250": 15, "250 to 300": 6, "300 to 350": 5, "350 to 400": 5, "over 400": 3}, "percent_of_heat_by_branch": {"1": 21, "2": 37, "3": 29, "4": 6, "5": 3, "6": 2, "7 to 9": 2}, "modes_that_carry_the_most_heat": [{"branch": 3, "at": "q = (3/17, 1/17, 1/17)", "equivalent_wavevectors": 24, "frequency_cm-1": 120, "speed_km_per_s": 10, "lifetime_ps": 16, "percent_of_heat": 3.5}, {"branch": 2, "at": "q = (2/17, 2/17, 0)", "equivalent_wavevectors": 12, "frequency_cm-1": 79, "speed_km_per_s": 7.6, "lifetime_ps": 45, "percent_of_heat": 3.1}, {"branch": 3, "at": "q = (2/17, 0, 0)", "equivalent_wavevectors": 6, "frequency_cm-1": 79, "speed_km_per_s": 11, "lifetime_ps": 34, "percent_of_heat": 2.7}, {"branch": 2, "at": "q = (3/17, 3/17, 1/17)", "equivalent_wavevectors": 24, "frequency_cm-1": 119, "speed_km_per_s": 7.3, "lifetime_ps": 27, "percent_of_heat": 2.7}, {"branch": 1, "at": "q = (1/17, 1/17, 1/17)", "equivalent_wavevectors": 8, "frequency_cm-1": 43, "speed_km_per_s": 6.8, "lifetime_ps": 43, "percent_of_heat": 2.1}, {"branch": 2, "at": "q = (1/17, 1/17, 1/17)", "equivalent_wavevectors": 8, "frequency_cm-1": 43, "speed_km_per_s": 6.8, "lifetime_ps": 43, "percent_of_heat": 2.1}, {"branch": 3, "at": "q = (5/17, 3/17, 1/17)", "equivalent_wavevectors": 48, "frequency_cm-1": 198, "speed_km_per_s": 9.3, "lifetime_ps": 5.7, "percent_of_heat": 1.7}, {"branch": 3, "at": "q = (4/17, 2/17, 0)", "equivalent_wavevectors": 24, "frequency_cm-1": 158, "speed_km_per_s": 9.9, "lifetime_ps": 8.3, "percent_of_heat": 1.5}], "heat_capacity_weighted_anharmonic_linewidth_percent_of_frequency": 2.7, "cubic_forces_at_classical_thermal_displacements_percent_of_harmonic": 15, "four_phonon_percent_of_heat_carrying_phonons_scattering": 9, "tunnelling_percent_of_conductivity": 3}, "structure": {"cell": {"a": 5.422}, "sites": [["Mg", "8c", 0.25, 0.25, 0.25], ["C", "4a", 0, 0, 0]], "relaxed_in": "r²SCAN", "starting_structure": "a calculated one from the Materials Cloud three-dimensional crystals database, as copied in the data set Massive Atomic Diversity"}, "ground_state": {"method": "r²SCAN", "program": "dft", "energy_above_hull_meV_per_atom": 161, "magnetic_order": "none"}, "notes_on_the_results": {"notes": ["The conductivity would be 10% higher without four-phonon scattering, and unchanged in the relaxation-time approximation.", "Our own correction for the longest sound waves, which phono3py's mesh samples poorly, gives 5% of the conductivity.", "A separate calculation of its harmonic spectrum, by frozen waves, found no imaginary mode at its own wavevectors."]}, "run_times": {"this_property": ["Drawing of randomly displaced supercells: 1 s on 4 vCPUs (Intel Xeon).", "r²SCAN single point, 74 runs: from 5 s (18 atoms, 3×3×3 k-mesh) to 34 s (30 atoms, 36 k-points) on 4 vCPUs, summing to 14 min.", "r²SCAN DFPT permittivity and Born charges with their ground state (3 atoms, 7×7×7 k-mesh, 7×7×7 k-mesh for the density and further k-points of its own for the field's response): 6 s on 4 vCPUs (Intel Xeon 6975P-C).", "phono3py and FourPhonon, phonon Boltzmann transport with three-phonon scattering and randomly sampled four-phonon processes, after a fit of force constants to given forces (3 atoms, 4,913 three-phonon q-points): 1.9 min on 16 vCPUs (AMD EPYC).", "Together these used 88 vCPU-minutes."]}}